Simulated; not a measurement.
{"material": "amorphous In₃₉Sn₃₈Ga₂₃ oxide", "nominal_atomic_percent": {"Ga": 8.55, "In": 14.5, "O": 62.83, "Sn": 14.13}, "how_its_cells_were_made": "The learned potential PET-MAD-S 1.6 cooled 6 melts of about 100 atoms (starting temperature 3400 to 4200 K) at 76 to 91 K/ps, with its pressure corrected to DFT's, to 45% of their starting temperature, and then to 300 K in a few ps. VASP, in r²SCAN+rVV10 without spin, then relaxed each glass's atoms and volume at 0 K. Springs kept the hot anions from pairing. So fast a quench leaves more disorder than a real glass has, and the composition may really crystallise or unmix.", "cell": "Number 2 of 6. One cell's values scatter about the glass's.", "atoms_in_the_cell": {"Ga": 8, "In": 14, "O": 61, "Sn": 14}, "structure": {"method": "A learned potential's quench, last relaxed in r²SCAN+rVV10 by our DFT code.", "cubic_cell_side_angstrom": 10.74, "positions_angstrom": {"Ga": [[1.01, 5.45, 3.69], [8.13, 10.02, 4.21], [1.93, 1.57, 3.77], [6.54, 6.46, 8.35], [2.39, 3.77, 1.56], [3.28, 7.64, 4.9], [6.69, 0.75, 7.72], [5.47, 4.85, 0.28]], "In": [[2.11, 10.22, 1.5], [10.13, 10.56, 9.89], [8.94, 8.93, 7.06], [8.45, 4.96, 1.71], [4.88, 9.2, 9.85], [0.29, 5.06, 9.7], [5.72, 5.3, 5.16], [0.42, 6.11, 6.46], [8.03, 2.95, 10.01], [3.63, 5.88, 8.03], [10.17, 2.14, 1.6], [6.11, 7.67, 2.29], [7.49, 10.51, 1.23], [10.41, 7.92, 1.55]], "O": [[9.22, 5.43, 5.38], [5.35, 10.22, 8.03], [6.28, 3.4, 4.65], [4.91, 6.34, 1.15], [10.16, 6.07, 2.95], [0.33, 1.0, 8.41], [5.71, 0.31, 0.32], [8.79, 1.2, 0.18], [7.73, 8.5, 5.35], [8.98, 2.82, 8.14], [7.15, 0.69, 5.1], [4.96, 7.31, 8.64], [9.02, 9.24, 0.4], [2.99, 1.49, 7.59], [2.19, 6.71, 10.51], [7.8, 7.84, 8.39], [9.0, 3.39, 2.86], [1.7, 6.6, 8.0], [4.26, 10.6, 5.21], [0.86, 9.28, 0.12], [1.15, 2.93, 2.7], [8.42, 0.17, 7.79], [1.62, 3.77, 10.65], [4.22, 3.65, 1.38], [10.24, 7.82, 5.8], [8.16, 6.96, 1.58], [3.86, 4.04, 6.97], [3.66, 1.87, 10.02], [4.71, 4.53, 9.35], [6.97, 6.22, 3.74], [0.87, 1.12, 0.33], [2.27, 5.43, 2.37], [6.82, 3.71, 0.88], [1.22, 4.53, 5.31], [4.16, 7.63, 3.3], [8.79, 0.71, 2.92], [2.33, 9.04, 5.85], [6.81, 5.19, 7.02], [9.87, 10.39, 5.56], [9.86, 5.44, 7.98], [9.65, 3.94, 0.25], [10.53, 8.98, 8.44], [6.5, 8.53, 0.22], [1.55, 7.0, 4.66], [5.97, 1.57, 2.89], [0.94, 1.69, 5.61], [10.17, 6.86, 10.43], [2.91, 9.39, 8.71], [1.54, 8.27, 2.44], [8.97, 2.68, 5.61], [9.66, 8.73, 3.41], [7.17, 5.73, 9.94], [5.58, 1.91, 6.77], [4.27, 6.52, 5.96], [6.41, 2.06, 9.09], [3.32, 2.48, 4.66], [1.35, 3.6, 8.11], [6.93, 9.44, 2.9], [1.15, 10.68, 3.42], [3.18, 1.11, 2.22], [3.68, 8.98, 0.81]], "Sn": [[1.71, 2.09, 9.46], [8.62, 4.29, 6.87], [8.17, 7.53, 10.35], [3.53, 10.31, 7.02], [8.77, 7.05, 4.33], [1.39, 8.14, 9.31], [9.95, 1.32, 6.75], [0.62, 9.12, 4.6], [2.2, 3.08, 6.32], [7.84, 2.24, 3.92], [4.79, 1.76, 1.23], [3.08, 7.17, 1.56], [4.65, 2.73, 8.4], [5.17, 1.55, 4.8]]}}, "density": {"method": "The volume that VASP's r²SCAN+rVV10 gave after the learned potential's quench.", "known_error": "It was 4% from the measured density (root mean square) in 45 oxide glasses and dense films.", "g_per_cm3": 6.44}, "thermal_conductivity": {"method": "Calculated by the harmonic theory of Allen and Feldman, in r²SCAN+rVV10 without spin, by our plane-wave PAW DFT code. That relaxed the cell's atoms again at its volume, to 0.003 eV/Å, and found its force constants by perturbation theory, at 500 eV and Γ. They were interpolated to 4×4×4 wavevectors, with the long-ranged forces of the Born charges. A mode's diffusivity sums its couplings to the others by the heat flux, and we gave that sum's delta function a Gaussian's standard deviation of 1.1 meV, which is four spacings of the lower half of the modes. The modes have Bose–Einstein statistics, and the structure is frozen at every temperature. Anharmonicity, the long free paths of sound waves, any electrons' heat and a film's interfaces are left out.", "known_error": "It usually reads low, and it failed its check on films. For about 55 bulk oxide glasses at room temperature, it gave a median 0.8 of the measured value, and 0.65 to 1.1 for eight in ten. About a quarter of those were measured as diffusivities, which we multiplied by our own heat capacities. For 19 oxide and nitride films the median was 0.8 too, but that range was 0.5 to 1.6, and it predicted the changes between one laboratory's films no better than assuming none. In–Zn and In–Ga–Zn oxides read 0.45 to 0.75, and no oxide of Hf or Zr could be checked. Other temperatures are nearly unchecked, and the cold values can be much lower still, as Si₃N₄'s was at 100 K.", "cautions": ["Some of these results are doubtful; see the notes after them."], "at_300_k_w_per_m_k": 0.817, "along_x_y_and_z_at_300_k_w_per_m_k": [0.807, 0.812, 0.831], "by_temperature_w_per_m_k": {"100 K": 0.457, "150 K": 0.599, "200 K": 0.698, "250 K": 0.768, "300 K": 0.817, "400 K": 0.876, "500 K": 0.909, "600 K": 0.929}, "notes_on_the_results": {"cautions": ["In this cell, some interpolated modes away from Γ are imaginary, and are left out."]}}, "dielectric_response": {"method": "Perturbation theory in r²SCAN+rVV10 by our DFT code, on a shifted 2×2×2 mesh, with the ions' part from the harmonic modes at Γ. One soft mode can dominate that part in a cell.", "known_error": "These weren't themselves checked against measurements. In 356 oxide cells both constants were a median 2% above those of a method in VASP, whose static constant erred by about 25% against measured oxides. That one was 1.6 to 1.8 times too high for five of nine films with much La or Zr, and only 0.4 to 0.6 of the four highest measured constants, those of Nb₂O₅, SrTa₂O₆, LaLuO₃ and a bismuth borate.", "electronic_dielectric_constant": 4.19, "static_dielectric_constant": 18.0, "mean_born_charges_e": {"Ga": 3.04, "In": 3.32, "O": -2.09, "Sn": 4.02}}, "run_times": ["r²SCAN+rVV10 relaxation, perturbation theory with a field and Allen–Feldman sums in our DFT code (97 atoms): 591 s on 16 vCPUs (AMD EPYC)."]}